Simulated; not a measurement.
{"material": "amorphous Y₈₃Si₁₇ oxynitride with 43% N", "nominal_atomic_percent": {"N": 24.34, "O": 32.27, "Si": 7.38, "Y": 36.02}, "how_its_cells_were_made": "The learned potential PET-MAD-S 1.6 cooled 6 melts of about 100 atoms (starting temperature 3500 to 4300 K) at 76 to 95 K/ps, with its pressure corrected to DFT's, to 45% of their starting temperature, and then to 300 K in a few ps. VASP, in r²SCAN+rVV10 without spin, then relaxed each glass's atoms and volume at 0 K. Springs kept the hot anions from pairing. So fast a quench leaves more disorder than a real glass has, and the composition may really crystallise or unmix.", "cell": "Number 1 of 6. One cell's values scatter about the glass's.", "atoms_in_the_cell": {"N": 24, "O": 32, "Si": 7, "Y": 36}, "structure": {"method": "A learned potential's quench, last relaxed in r²SCAN+rVV10 by our DFT code.", "cubic_cell_side_angstrom": 11.327, "positions_angstrom": {"N": [[6.8, 9.17, 2.2], [9.96, 3.78, 11.13], [3.35, 7.03, 4.37], [1.03, 0.59, 6.86], [6.9, 3.62, 1.59], [9.7, 7.29, 4.95], [7.17, 5.93, 3.15], [1.15, 3.66, 1.43], [8.76, 10.03, 4.95], [4.65, 8.16, 0.37], [3.86, 8.28, 6.87], [8.29, 3.6, 5.79], [5.43, 10.71, 10.3], [3.3, 1.17, 0.3], [1.89, 9.73, 1.36], [10.47, 9.08, 6.97], [4.68, 5.41, 2.04], [10.92, 1.4, 1.46], [11.18, 4.45, 5.56], [6.04, 7.94, 5.1], [9.97, 3.89, 2.6], [10.15, 1.81, 4.97], [11.15, 9.36, 3.79], [7.65, 8.76, 9.07]], "O": [[1.14, 6.8, 7.11], [8.44, 0.71, 2.44], [3.1, 3.77, 6.8], [3.03, 2.14, 8.94], [3.52, 0.82, 5.55], [1.04, 6.96, 2.52], [2.51, 3.95, 4.11], [7.2, 6.53, 11.27], [9.36, 9.65, 0.28], [9.88, 6.36, 9.12], [4.25, 9.76, 3.4], [5.61, 0.77, 2.06], [9.6, 11.23, 9.2], [4.79, 5.7, 6.24], [9.59, 6.98, 1.89], [2.23, 9.98, 5.43], [7.16, 4.21, 8.9], [1.16, 4.11, 9.35], [7.63, 1.51, 10.5], [4.7, 3.79, 10.48], [2.54, 5.87, 11.28], [5.99, 10.18, 7.27], [1.4, 0.79, 3.98], [5.9, 3.82, 4.05], [7.98, 6.57, 6.98], [7.91, 1.41, 7.48], [2.74, 9.36, 9.25], [5.29, 6.41, 9.01], [5.81, 2.96, 6.75], [10.32, 2.74, 7.55], [6.82, 1.37, 4.99], [0.22, 7.88, 10.72]], "Si": [[6.06, 4.68, 2.63], [1.95, 0.29, 5.5], [9.98, 3.21, 5.96], [10.81, 3.18, 1.2], [4.52, 7.25, 5.67], [7.23, 2.3, 6.28], [10.17, 8.95, 5.18]], "Y": [[10.24, 0.11, 3.59], [2.43, 8.16, 11.12], [9.24, 0.5, 0.3], [1.68, 0.63, 1.65], [10.99, 8.62, 1.41], [8.11, 2.73, 3.44], [1.39, 2.74, 7.7], [2.07, 8.82, 3.51], [2.28, 5.49, 5.8], [8.78, 2.94, 9.24], [10.67, 5.92, 3.5], [9.89, 8.96, 9.41], [2.6, 3.29, 10.83], [4.95, 5.93, 11.21], [0.55, 2.94, 3.81], [6.99, 8.74, 0.08], [4.25, 2.85, 5.12], [8.17, 7.92, 3.36], [7.64, 8.73, 6.6], [8.47, 5.14, 1.1], [6.92, 5.48, 5.43], [4.54, 10.06, 5.61], [4.95, 8.63, 8.81], [0.15, 5.54, 10.48], [4.92, 4.26, 8.29], [10.13, 0.28, 7.01], [3.42, 0.2, 9.66], [1.68, 8.86, 7.32], [4.47, 10.43, 1.21], [7.15, 11.13, 8.95], [10.34, 6.38, 6.92], [5.78, 2.09, 0.34], [6.84, 10.99, 3.43], [7.62, 6.34, 9.09], [5.15, 7.61, 2.83], [2.53, 5.33, 2.28]]}}, "density": {"method": "The volume that VASP's r²SCAN+rVV10 gave after the learned potential's quench.", "known_error": "It was 4% from the measured density (root mean square) in 45 oxide glasses and dense films.", "g_per_cm3": 4.85}, "thermal_conductivity": {"method": "Calculated by the harmonic theory of Allen and Feldman, in r²SCAN+rVV10 without spin, by our plane-wave PAW DFT code. That relaxed the cell's atoms again at its volume, to 0.003 eV/Å, and found its force constants by perturbation theory, at 500 eV and Γ. They were interpolated to 4×4×4 wavevectors, with the long-ranged forces of the Born charges. A mode's diffusivity sums its couplings to the others by the heat flux, and we gave that sum's delta function a Gaussian's standard deviation of 1.1 meV, which is four spacings of the lower half of the modes. The modes have Bose–Einstein statistics, and the structure is frozen at every temperature. Anharmonicity, the long free paths of sound waves, any electrons' heat and a film's interfaces are left out.", "known_error": "It usually reads low, and it failed its check on films. For about 55 bulk oxide glasses at room temperature, it gave a median 0.8 of the measured value, and 0.65 to 1.1 for eight in ten. About a quarter of those were measured as diffusivities, which we multiplied by our own heat capacities. For 19 oxide and nitride films the median was 0.8 too, but that range was 0.5 to 1.6, and it predicted the changes between one laboratory's films no better than assuming none. In–Zn and In–Ga–Zn oxides read 0.45 to 0.75, and no oxide of Hf or Zr could be checked. Other temperatures are nearly unchecked, and the cold values can be much lower still, as Si₃N₄'s was at 100 K.", "cautions": ["Some of these results are doubtful; see the notes after them."], "at_300_k_w_per_m_k": 0.827, "along_x_y_and_z_at_300_k_w_per_m_k": [0.836, 0.815, 0.83], "by_temperature_w_per_m_k": {"100 K": 0.458, "150 K": 0.613, "200 K": 0.714, "250 K": 0.781, "300 K": 0.827, "400 K": 0.882, "500 K": 0.912, "600 K": 0.929}, "notes_on_the_results": {"cautions": ["In this cell, some interpolated modes away from Γ are imaginary, and are left out."]}}, "dielectric_response": {"method": "Perturbation theory in r²SCAN+rVV10 by our DFT code, on a shifted 2×2×2 mesh, with the ions' part from the harmonic modes at Γ. One soft mode can dominate that part in a cell.", "known_error": "These weren't themselves checked against measurements. In 356 oxide cells both constants were a median 2% above those of a method in VASP, whose static constant erred by about 25% against measured oxides. That one was 1.6 to 1.8 times too high for five of nine films with much La or Zr, and only 0.4 to 0.6 of the four highest measured constants, those of Nb₂O₅, SrTa₂O₆, LaLuO₃ and a bismuth borate.", "electronic_dielectric_constant": 4.79, "static_dielectric_constant": 18.8, "mean_born_charges_e": {"N": -2.95, "O": -2.49, "Si": 2.98, "Y": 3.6}}, "run_times": ["r²SCAN+rVV10 relaxation, perturbation theory with a field and Allen–Feldman sums in our DFT code (99 atoms): 526 s on 16 vCPUs (AMD EPYC)."]}